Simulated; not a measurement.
{"formula": "ZrMoCr4", "space_group": "F-43m", "property": "relaxed structure and formation energy", "method": {"name": "r²SCAN", "program": "dft", "known_error": "On magnetic metals in our tests, it missed measured formation enthalpies by 0.08 eV per atom and volumes by 2% on average. Its competing phases and elements may have used any of our builds. Put on one zero, their energies agreed within 0.13 meV per atom in nine of ten, but about one magnetic run in fifty ended in another state."}, "notes": ["A learned potential took the relaxation's first steps, and DFT finished it. No distortion of lower symmetry was looked for, except any that an order of spins or orbitals brings, so the crystal may be unstable against one.", "The hull is built from a list of measured and predicted phases of these elements, in the same method. Most of those were relaxed by a learned potential and then loosely by DFT, which in a few left the potential's cell as it was.", "In our tests the cohesive energies of 22 transition metals missed by 0.4 eV per atom on average, and a compound carries its elements' errors in proportion.", "The states at the Fermi level are averaged over about 0.1 eV.", "The formation energy is relative to ω-Zr (lower in r²SCAN than its usual form), bcc Mo and antiferromagnetic bcc Cr.", "Our list of phases has no other structure of this formula, so none was compared.", "r²SCAN puts the magnetic metals Cr, Fe and Co too low in energy beside many of their compounds, so one that has been made can seem unstable, most of all where that element is among its competing phases. In our tests, the formation energies of CoSb, Co₂P, Zr₂Co, HfCo₂, FeGe, FeSi and Cr₃Si lay about 0.1 to 0.2 eV per atom above measured ones, but those of Pt's alloys with Cr or Fe (CrPt₃, FePt, FePt₃ and Fe₃Pt) lay about as far below.", "r²SCAN can give a metal moments that are too large, or that the real one lacks, and can choose the wrong order."], "caution": "Some of these results are doubtful; see the notes after them.", "values": {"formation_energy_eV_per_atom": 0.245, "energy_above_hull_meV_per_atom": 277, "cohesive_energy_eV_per_atom": 3.97, "band_gap_eV": 0.0, "states_at_fermi_level_per_eV_per_atom": 0.86, "unenhanced_sommerfeld_coefficient_mJ_per_K2_per_mol_of_atoms": 2.03, "density_g_per_cm3": 7.75, "volume_Å3_per_atom": 14.11, "magnetic_order": "antiferromagnetic", "kind_of_order_is_decided_in_this_method": false, "net_moment_μB_per_formula_unit": 0.0, "dimensions_of_bonding": 3, "is_polar": false, "nearest_neighbours_Å": {"Cr–Cr": 2.46, "Mo–Cr": 2.89, "Zr–Cr": 2.89}, "neighbours": {"Zr": "12 Cr at 2.89 Å and 4 Mo at 3.02 Å", "Mo": "12 Cr at 2.89 Å and 4 Zr at 3.02 Å", "Cr": "6 Cr (3 at 2.46 and 3 at 2.47 Å), 3 Mo at 2.89 Å and 3 Zr at 2.89 Å [icosahedron]"}, "lowest_mixture_of_other_formulas": [{"formula": "Cr", "share_of_atoms": 0.667}, {"formula": "ZrMo2", "space_group": "Fd-3m", "share_of_atoms": 0.25, "formation_energy_eV_per_atom": -0.13, "structure_is_from": "the Materials Project"}, {"formula": "Zr", "share_of_atoms": 0.083}], "energy_above_that_mixture_meV_per_atom": 277}, "structure": {"cell": {"a": 6.97}, "sites": [["Zr", "4a", 0, 0, 0], ["Mo", "4c", 0.25, 0.25, 0.25], ["Cr", "16e", 0.6246, 0.6246, 0.6246]], "relaxed_in": "r²SCAN", "before_relaxation": {"source": "a calculated one from the Alexandria database", "space_group": "F-43m", "cell": {"a": 6.976}, "sites": [["Zr", "4a", 0, 0, 0], ["Mo", "4c", 0.25, 0.25, 0.25], ["Cr", "16e", 0.6244, 0.6244, 0.6244]]}}, "notes_on_the_results": {"notes": ["The magnetic order is undecided, since the lowest states are too close to rank with confidence.", "In its magnetic order, a distortion strains the crystal by up to 1.1%, which is averaged out in the structure that is given."]}, "run_times": {"relaxation_and_ground_state": ["The learned potential PET-OMat, first guess at the structure, which DFT may not use (6 atoms): 11 s on 4 vCPUs (AMD EPYC).", "r²SCAN single point, 16 runs: from 6 s (6 atoms, 8×8×8 k-mesh, light settings) to 88 s (12 atoms, 256 k-points, spin-polarised, light settings) on 4 vCPUs, summing to 7.4 min.", "r²SCAN single point, 4 runs (12 atoms, spin-polarised): from 12 s (256 k-points, light settings) to 43 s (512 k-points) on 16 vCPUs (AMD EPYC), summing to 1.8 min.", "r²SCAN relaxation, 2 runs (6 atoms, 432 k-points, 5 steps): 7 to 8 s each on 4 vCPUs.", "r²SCAN relaxation, 2 runs (12 atoms, spin-polarised): 44 s (192 k-points, 9 steps) and 2.5 min (512 k-points, 10 steps) on 16 vCPUs (AMD EPYC).", "r²SCAN single point with band energies (12 atoms, 500 k-points, bands at 215 k-points, spin-polarised): 55 s on 16 vCPUs (AMD EPYC).", "Together these used 2.1 vCPU-hours."]}}